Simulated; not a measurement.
{"what": "the C 1s and Si 2p XPS lines at a defect", "defect": "a dangling bond on C, backed by three Si", "place": "1.0 Å into the 4H-SiC from interface 2, the C face, (000-1), of 4H-SiC under SiO₂", "stack": "SiO₂ on the polar faces of 4H-SiC (model 2)", "series": ["XPS lines: the dangling bonds of one stack, in a stack of SiO₂ on the polar faces of 4H-SiC (model 2)"], "model": "The clean cell has 280 atoms and is 11.1 × 11.1 Å in the plane. It repeats 15 Å of 4H-SiC and 11 Å of amorphous SiO₂, with no vacuum. In the plane the 4H-SiC has r²SCAN's lattice constant (a = 3.078 Å). The film is one small, fully bonded network of about 2.3 g/cm³, which stands in for the glass. Interface 1 has 11 Si–O bonds to the film, with one C adatom on three Si. Interface 2 has six C–Si and three C–O bonds to the film. The cell is one of 48 networks that were annealed by switching bonds under a model of springs, with eight H atoms on chosen sorts of site. The learned potential PET-MAD relaxed the lowest, and r²SCAN chose among eight for a low energy, a clean gap, a small field in the channel and a usual density. The cell was aged until 47 anneals and pushes with PET-MAD proposed nothing that r²SCAN put 0.01 eV lower. r²SCAN then relaxed its atoms and its period. A real interface has many local structures, and this is only one. The disorder of so small a cell leaves a built-in field of about 0.6 V/nm in the film, in HSE06, which shifts its levels with depth.", "method": "XPS binding energies by ΔSCF in VASP 6.6.1, with plane waves to 420 eV and PAW potentials, in the screened hybrid HSE06, the meta-GGA r²SCAN and the GGA PBEsol, each self-consistent. A binding energy is the total energy with one core electron taken from one atom, less the ground state's, with the atoms held. The valence electrons relax about the hole. The hole is spherical and has no spin, and the other core electrons are frozen, so there are no multiplets, spin–orbit splittings, satellites or widths. The structures were relaxed beforehand in our DFT code's HSE06. The runs have the one k-point (¼, ¼, ¼). The electron leaves the cell, and the hole's periodic images are removed by this study's own solution of Komsa and Pasquarello's model, with the layers' calculated optical permittivities. That leaves a lone hole at its nearest interface, with the thick layer on each side going on for ever, and with any layer of under 8.5 Å between them as it is. No layer has free carriers. The defect has the lowest form that a search found near its site, from starts that were built by rule or proposed by learned potentials. It's named as it was built, and its bonds show what it became. Only a few of the added and near atoms have a hole. Most near ones were picked for a bond to an added atom or for the largest change of their potential in our DFT code, so they aren't typical. Each charge has the spin that a search for lower electronic states found in our DFT code, and keeps it with the hole. Of the charges that stayed at the defect, those given are up to three that HSE06 has lowest as the Fermi level crosses the gap of 4H-SiC, with the one at its top, and the neutral one of a bare O vacancy. None under −4 was tried, and those over +4 only for some impurities and added protons. The defect's own images are removed by that model too, with static permittivities, and its cell is lined up with the clean stack at the far atoms. The PAW files are C, H, O and Si_GW. VASP's warning from BRMIX comes once, as a charged cell's run starts from neutral atoms' densities, and is harmless there. Where mixing didn't settle, a run went on by direct minimisation, and any error from FEXCP is that first try's.", "known_errors": "Against measurements, this study's HSE06 values (r²SCAN's at metals) were off on average by 0.32 eV (28.4%) in 55 shifts of atoms at interfaces or defects (with the right sign in 50 of the 51 of 0.3 eV or more), 0.33 eV (12.1%) in 16 shifts between layers (with the right sign in 16 of the 16 of 0.3 eV or more) and 0.42 eV (42% of a typical shift of 1 eV) in 38 lines counted from another element's or from a metal's Fermi level. Our marks are 25% with nine right signs in ten for each of the first two groups, and 0.5 eV for the third. By those, the first misses. Without GeO₂'s values, whose miss led us to change Ge's PAW file, the first group was 0.29 eV (26.6%) off, and the first misses. 49 more measured values have no calculated one. A measured peak's assignment to a bonding is itself often inferred, and some were measured on another shell, as Ga's and Ge's 3d. Of the shifts in the first two groups, Si's 36 were 0.20 eV (10.8%) off. As a test of the frozen core, HSE06's shifts between gas molecules were set against all-electron ΔSCF in PySCF: C 1s was, on average over 6 shifts, 0.09 eV (2%) off, mostly too large; Si 2p was, on average over 5 shifts, 0.26 eV (12%) too large. In r²SCAN, a cell of twice the area moved six shifts in three clean stacks by up to 0.04 eV (4% of a shift of 1 eV), and a 4 × 4 mesh of k-points by up to 0.01. A shift between two layers includes this model's interface dipole. Its error can only be judged from the band offsets, which have the functional's own error too. In our DFT code's HSE06 its barrier for holes from 4H-SiC into amorphous SiO₂, at its (0001) face, is 0.59 eV (21%) under the median of 4 laboratories' measurements, which span 1.1 eV. Over this study's defects the size checks average 0.02, 0.03 and 0.07 eV at charges 0, ±1 and ±2 (about 9, 3 and 6% of the initial-state changes), though far-reaching forms have none. At ±3 and ±4, where few have one, the correction for the defect's images averages 0.4 eV (25%). No higher charge has one, so those are the least sure. ", "notes": ["An unpaired electron splits the lines of the atoms that it lies on, and the values are of the mean.", "No value is given where it wasn't run, as r²SCAN's hole had drawn electrons into an empty level. That is so in HSE06 for C2 in charge 0.", "No value is given where the hole pulls an empty level under the filled ones, and draws electrons into it, which sudden photoemission need not do. That is so in r²SCAN and PBEsol for C2 in charge 0, and in PBEsol for Si28 in charge 0."], "conventions": "A shift is positive where the binding energy is higher, and counts from a layer's mean line in the clean stack: C 1s and Si 2p from that of the 4H-SiC. A mean line is that of the layer's regular inner atoms, with their mean initial state and the mean screening of up to three of them. A shift's initial-state part is that of the core's Kohn–Sham level in the ground state, and its final-state part is the rest, which comes from how the hole is screened. Each binding energy is calculated as a difference from the same line in a gas, and put on an absolute scale by the measured C 1s at 290.91 eV in CH₄ (as given in Huang, J. Chem. Theory Comput., 20, 7990, 2024) and Si 2p at 107.3 eV in SiH₄ (as given in Ozaki, arXiv:1607.05544, 2016). A shift uses no measured value. The valence edge of 4H-SiC is its bulk's, at the layer's middle in the clean stack, in each functional's own bands, and a crystal's includes spin–orbit coupling. Its distance from this cell's last filled level is our DFT code's, with r²SCAN's for PBEsol. A measurement from the Fermi level is higher by that level's height over the edge. An IAO charge is an atom's charge in our DFT code's intrinsic atomic orbitals, in HSE06, without the hole. Atoms keep their numbers in the clean stack. A depth counts from the plane that divides two layers, which an interface's own atoms can lie on either side of. Interface 1 is the Si face, (0001), of 4H-SiC under SiO₂. Interface 2 is the C face, (000-1), of 4H-SiC under SiO₂. Added atoms follow the last. A change is an atom's binding energy with the defect, less its own in the clean stack. Places in Å count from the defect's centre, with z across the layers. A size check is what a cell of twice the area, relaxed again, would add to a line's initial-state part, going by the potential at that atom in our DFT code's HSE06. The values don't include it.", "mean_lines_of_the_clean_stack": [{"line": "Si 2p", "layer": "4H-SiC", "inner_atoms": 60, "of_which_a_hole_counts_in_the_mean": 1, "shift_eV": "the zero", "Si 2p binding energy from the valence edge of 4H-SiC, eV": {"HSE06": 99.23, "r²SCAN": 99.58, "PBEsol": 99.79}, "standard_deviation_of_their_initial_state_shifts_in_PBEsol_eV": 0.13, "slope_of_the_layer's_initial_state_shifts_along_z_in_PBEsol_eV_per_nm": -0.06, "part of the line that is screening by the other layers, in the continuum model, eV": 0.04}, {"line": "C 1s", "layer": "4H-SiC", "inner_atoms": 60, "of_which_a_hole_counts_in_the_mean": 1, "shift_eV": "the zero", "C 1s binding energy from the valence edge of 4H-SiC, eV": {"HSE06": 281.5, "r²SCAN": 281.81, "PBEsol": 282.26}, "standard_deviation_of_their_initial_state_shifts_in_PBEsol_eV": 0.08, "slope_of_the_layer's_initial_state_shifts_along_z_in_PBEsol_eV_per_nm": -0.06, "part of the line that is screening by the other layers, in the continuum model, eV": 0.04}, {"line": "Si 2p", "layer": "amorphous SiO₂", "inner_atoms": 13, "of_which_a_hole_counts_in_the_mean": 3, "shift_eV": {"HSE06": 2.64, "r²SCAN": 2.7, "PBEsol": 2.51}, "Si 2p binding energy from the valence edge of 4H-SiC, eV": {"HSE06": 101.86, "r²SCAN": 102.28, "PBEsol": 102.3}, "standard_deviation_of_their_initial_state_shifts_in_PBEsol_eV": 0.21, "slope_of_the_layer's_initial_state_shifts_along_z_in_PBEsol_eV_per_nm": 0.47, "part of the line that is screening by the other layers, in the continuum model, eV": -0.18}], "the_same_atoms_in_the_clean_stack": [{"atom": "C2", "place": "0.8 Å into the 4H-SiC from interface 2", "bonds_angstrom": {"H185": 1.094, "Si18": 1.866, "Si16": 1.866, "Si28": 1.872}, "iao_charge": -1.0, "C 1s shift, eV": {"HSE06": 0.31, "r²SCAN": 0.34, "PBEsol": 0.28}, "parts_of_PBEsol's_shift_eV": {"initial_state": -0.11, "final_state": 0.39}}, {"atom": "Si28", "place": "1.4 Å into the 4H-SiC from interface 2", "bonds_angstrom": {"C2": 1.872, "C43": 1.873, "C3": 1.883, "C10": 1.889}, "iao_charge": 1.07, "Si 2p shift, eV": {"HSE06": 0.16, "r²SCAN": 0.15, "PBEsol": 0.15}, "parts_of_PBEsol's_shift_eV": {"initial_state": 0.03, "final_state": 0.12}}], "with_the_defect": [{"charge": "0", "net_spin_moment_mu_B": 1, "hirshfeld_spins_in_dft's_HSE06": {"C2": 0.59}, "Fermi levels at which our DFT code's HSE06 has it lowest of the charges that stayed at the defect, in eV over the valence edge of 4H-SiC where that layer comes nearest, in a gap of 3.13 eV": [0.0, 1.58], "place": "1.0 Å into the 4H-SiC from interface 2", "atoms_with_a_hole": [{"atom": "C2", "which": "0.0 Å from the defect's centre", "place": "1.0 Å into the 4H-SiC from interface 2", "bonds_angstrom": {"Si16": 1.843, "Si18": 1.843, "Si28": 1.846}, "bond_angles_degrees": [115, 115, 116], "iao_charge": -0.84, "size_check_eV": 0.0}, {"atom": "Si28", "which": "1.8 Å from the defect's centre", "place": "1.4 Å into the 4H-SiC from interface 2", "bonds_angstrom": {"C2": 1.846, "C3": 1.877, "C43": 1.88, "C10": 1.884}, "iao_charge": 1.06, "Si 2p shift, eV": {"HSE06": 0.12, "r²SCAN": 0.08}, "change_eV": {"HSE06": -0.04, "r²SCAN": -0.07}, "size_check_eV": 0.0}], "near_atoms_angstrom": {"C2": [0.0, 0.0, 0.0], "Si16": [-0.42, -1.75, 0.38], "Si18": [1.72, 0.52, 0.42], "Si28": [-1.3, 1.23, 0.45], "C31": [-0.43, -1.74, 2.28], "Si47": [0.0, -0.01, 2.91], "C33": [1.72, 0.5, 2.31], "C43": [-1.29, 1.23, 2.33], "C10": [-2.98, 0.7, -0.22], "C5": [2.1, 2.24, -0.24], "C4": [2.99, -0.69, -0.26], "C3": [-0.89, 2.95, -0.18], "C1": [0.89, -2.94, -0.28], "C9": [-2.12, -2.25, -0.3], "O250": [-1.85, -0.62, -2.54], "O279": [0.32, 1.99, -2.5], "O274": [1.78, -1.5, -2.63]}, "PBEsol's initial-state changes of the near atoms' lines, with no hole, eV": {"C2 1s": 0.46, "Si16 2p": -0.04, "Si18 2p": -0.04, "Si28 2p": -0.07, "C31 1s": 0.05, "Si47 2p": 0.02, "C33 1s": 0.05, "C43 1s": 0.03, "C10 1s": -0.02, "C5 1s": -0.01, "C4 1s": 0.0, "C3 1s": -0.02, "C1 1s": 0.0, "C9 1s": -0.01, "O250 1s": -0.06, "O279 1s": -0.06, "O274 1s": -0.05}}, {"charge": "−1", "net_spin_moment_mu_B": 0, "Fermi levels at which our DFT code's HSE06 has it lowest of the charges that stayed at the defect, in eV over the valence edge of 4H-SiC where that layer comes nearest, in a gap of 3.13 eV": [1.59, 3.13], "place": "0.8 Å into the 4H-SiC from interface 2", "atoms_with_a_hole": [{"atom": "C2", "which": "0.0 Å from the defect's centre", "place": "0.8 Å into the 4H-SiC from interface 2", "bonds_angstrom": {"Si18": 1.793, "Si16": 1.794, "Si28": 1.797}, "bond_angles_degrees": [111, 112, 112], "iao_charge": -1.2, "C 1s shift, eV": {"HSE06": -1.99, "r²SCAN": -1.95, "PBEsol": -1.81}, "parts_of_PBEsol's_shift_eV": {"initial_state": -1.73, "final_state": -0.08}, "change_eV": {"HSE06": -2.3, "r²SCAN": -2.29, "PBEsol": -2.08}, "parts_of_PBEsol's_change_eV": {"initial_state": -1.63, "final_state": -0.45}, "size_check_eV": 0.0}, {"atom": "Si28", "which": "1.8 Å from the defect's centre", "place": "1.4 Å into the 4H-SiC from interface 2", "bonds_angstrom": {"C2": 1.797, "C3": 1.9, "C43": 1.905, "C10": 1.906}, "iao_charge": 1.06, "Si 2p shift, eV": {"HSE06": -0.79, "r²SCAN": -0.79, "PBEsol": -0.72}, "parts_of_PBEsol's_shift_eV": {"initial_state": -0.81, "final_state": 0.09}, "change_eV": {"HSE06": -0.95, "r²SCAN": -0.94, "PBEsol": -0.87}, "parts_of_PBEsol's_change_eV": {"initial_state": -0.84, "final_state": -0.03}, "size_check_eV": -0.01}], "near_atoms_angstrom": {"C2": [0.0, 0.0, 0.0], "Si18": [1.64, 0.49, 0.53], "Si16": [-0.4, -1.68, 0.49], "Si28": [-1.24, 1.17, 0.55], "Si47": [0.0, -0.01, 3.02], "C31": [-0.43, -1.75, 2.42], "C33": [1.72, 0.5, 2.44], "C43": [-1.3, 1.24, 2.46], "C10": [-2.97, 0.69, -0.09], "C5": [2.09, 2.23, -0.09], "C4": [2.99, -0.69, -0.11], "C3": [-0.88, 2.94, -0.04], "C1": [0.89, -2.94, -0.14], "C9": [-2.11, -2.25, -0.16], "O250": [-1.91, -0.65, -2.47], "O279": [0.34, 2.1, -2.45], "O274": [1.81, -1.52, -2.52]}, "PBEsol's initial-state changes of the near atoms' lines, with no hole, eV": {"C2 1s": -1.63, "Si18 2p": -0.83, "Si16 2p": -0.82, "Si28 2p": -0.84, "Si47 2p": -0.46, "C31 1s": -0.59, "C33 1s": -0.6, "C43 1s": -0.6, "C10 1s": -0.54, "C5 1s": -0.54, "C4 1s": -0.53, "C3 1s": -0.53, "C1 1s": -0.53, "C9 1s": -0.53, "O250 1s": -0.69, "O279 1s": -0.65, "O274 1s": -0.59}}], "agreement_of_the_functionals_on_the_changes": {"margin": 0.1, "all methods": {"on_each_atom's_sign": {"agree": 2, "disagree": 0, "too_close_to_tell": 1}, "on_each_pair's_order": {"agree": 3, "disagree": 0}}, "r²SCAN against HSE06": {"on_each_atom's_sign": {"agree": 2, "disagree": 0, "too_close_to_tell": 1}, "on_each_pair's_order": {"agree": 3, "disagree": 0}, "mean_difference": -0.00333, "mean_absolute_difference_as_percent_of_the_mean_size": 1.5, "mean_absolute_difference_in_changes_between_atoms_as_percent_of_their_mean_size": 1.8}, "PBEsol against HSE06": {"on_each_atom's_sign": {"agree": 2, "disagree": 0}, "on_each_pair's_order": {"agree": 1, "disagree": 0}, "mean_difference": 0.15, "mean_absolute_difference_as_percent_of_the_mean_size": 9.2, "mean_absolute_difference_in_changes_between_atoms_as_percent_of_their_mean_size": 10.4}}, "median minutes for one hole on 32 CPUs, with each functional starting from the last one's orbitals": {"PBEsol": 3.2, "r²SCAN": 4.2, "HSE06": 18.9}, "run_times": ["single points of the ground state in VASP, in PBEsol, then r²SCAN, then HSE06, 3 runs (279 to 280 atoms): 1,811 to 3,004 s each on 32 vCPUs (AMD EPYC, Intel Xeon).", "single points with a core hole in VASP, in PBEsol, then r²SCAN, then HSE06, 10 runs (279 to 280 atoms): 1,091 to 4,061 s each on 32 vCPUs (AMD EPYC, Intel Xeon).", "single points with a core hole in VASP, in PBEsol, then r²SCAN (279 atoms): 1,069 s on 32 vCPUs (AMD EPYC)."]}